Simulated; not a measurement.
{"formula": "KAgHfF6", "space_group": "P312", "property": "Bader charges", "method": {"name": "r²SCAN, with Bader's analysis of the density", "program": "our DFT code", "known_error": "In our tests on over 100 crystals, our DFT code's and VASP's mean charges of an element differed by 0.01 e in the median, and by about 0.3 e at most, in perchlorates, where our DFT code's match a calculation with all the electrons."}, "notes": ["A Bader charge is not an oxidation state: in a salt it's usually smaller, and in an alloy it also counts how the atoms share the space.", "Our own script averages the atoms' charges, and gives any maximum of the density on a bond between two like atoms of a non-metal or metalloid to those atoms.", "The values leave out spin–orbit coupling.", "The remaining notes are on the crystal's structure and ground state.", "r²SCAN puts Cu's and Ag's filled d levels too high, so such a compound's gap is typically 1 to 2 eV too narrow, and can close.", "With spin–orbit coupling a gap in r²SCAN is usually too narrow, so it needn't be nearer the real one than the gap without."], "structure": {"cell": {"a": 6.039, "c": 5.23}, "sites": [["K", "1a", 0, 0, 0], ["Ag", "1d", "1/3", "2/3", 0.5], ["Hf", "1f", "2/3", "1/3", 0.5], ["F", "6l", 0.3932, 0.0561, 0.715]], "relaxed_in": "r²SCAN", "starting_structure": "a calculated one from the Alexandria database"}, "values": {"mean_charges_e": {"K": 0.92, "Ag": 0.8, "Hf": 2.9, "F": -0.77}, "mean_basin_volumes_Å3": {"K": 20.8, "Ag": 21.5, "Hf": 9.7, "F": 17.5}}, "ground_state": {"method": "r²SCAN", "program": "our DFT code", "energy_above_hull_meV_per_atom": 50, "magnetic_order": "none"}, "notes_on_the_results": {"notes": ["The basins leave out 5% of the cell, where the density is under 0.001 electrons per bohr³."]}, "run_times": {"this_property": ["Our DFT code, r²SCAN single point with Bader charges (9 atoms, 252 k-points): 25 s on 4 vCPUs (Intel Xeon)."]}}